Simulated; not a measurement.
{"material": "amorphous SiO₂/largely crystalline HfO₂ with an oxide layer of 75% Lu and 25% Al", "family": "dipole layers between amorphous silica and largely crystalline hafnia", "design": {"dopant": "Al", "codopant": "Lu", "share": 75}, "added_cations_1e14_per_cm2": {"Al": 1.81, "Lu": 5.44}, "method": "Learned potentials made this structure. NEP89 quenched the two films, and PET-MAD relaxed them, and then, with every mass set to 25 u, melted the middle of the stack at 5000 K, held it at 3200 K for 4.5 ps, cooled it to 1400 K in 9 ps and then to 100 K, and relaxed it. r²SCAN at 500 eV (PAW, Γ point, dipole correction) then relaxed it for up to 12 steps, towards 0.12 eV/Å. Atoms tagged 0 stayed where the potentials put them, and those tagged 2 moved as one body. The undoped stacks' and crystalline oxides' values were calculated beforehand in the DFT code, with the same PAW files. A threshold shift is the vacuum step of a blank, which is the same stack with a layer of HfO₂, less this stack's.", "check_against_measurements": "This method missed its check: for six elements, differences between mean shifts were 0.32 V off, where 0.25 was allowed and predicting no change gives 0.44. That supports a large change's direction, and not its size. The other quantities are unchecked. Measured with Al alone, in other stacks: +40 mV for each 10¹⁴/cm² (Suarez-Segovia et al., IEEE Electron Device Letters), and +0.12 V for 0.56 nm of its oxide (Zheng et al., IEEE Transactions on Electron Devices, 2022). No measured shift was compared for Lu.", "limits": "There is no silicon channel, gate metal or fixed charge, and the layer was put at the interface by hand. The potentials have no explicit long-range electrostatics. PET-MAD's energies favour large dipoles more than r²SCAN's do, so it probably exaggerates differences between layers. The slab's free faces can set its gap. The melt's height is fixed by an assumed volume for each oxide, which the added thickness mostly repeats.", "note": "This is one small glass. Its step scatters from glass to glass by 0.6 to 1.2 V, depending on the layer, so only the mean of many is a prediction. A state's shares are as the DFT code divides it among the atoms, and another division would give other shares.", "zero_of_the_shifts": "The blank only adds HfO₂ to HfO₂, which should shift nothing, yet its vacuum step lies 0.26 ± 0.05 V from that of the stack with no layer, for an unknown cause. So the zero of these shifts is unsure by about that much, and those from the blank were mostly more negative than the measured ones. This layer's mean shift is negative from the blank and positive from the stack with no layer, so the calculation doesn't show which way it moves a threshold.", "threshold_shift_of_all_cells_V": {"mean": -0.116, "standard_error": 0.075, "cells": 128, "mean_from_the_stack_with_no_layer": 0.149}, "r2SCAN": {"vacuum_step_hafnia_less_silica_eV": -3.341, "slab_gap_eV": 2.764, "highest_filled_state_shares": {"O": 0.96, "Si": 0.03, "Hf": 0.0, "Lu": 0.0, "Al": 0.01}, "lowest_empty_state_shares": {"O": 0.39, "Si": 0.0, "Hf": 0.61, "Lu": 0.0, "Al": 0.0}, "threshold_shift_V": 1.88, "largest_force_left_eV_per_angstrom": 0.119, "dopants": {"Al": {"effective_coordination_number": 3.94, "oxygen_bond_angstrom": 1.755, "share_of_its_oxygens_on_Si": 1.0, "share_of_its_oxygens_on_Hf": 0.0}, "Lu": {"effective_coordination_number": 4.89, "oxygen_bond_angstrom": 2.205, "share_of_its_oxygens_on_Si": 0.7, "share_of_its_oxygens_on_Hf": 0.39}}, "Si_O_Si_bridges": 37, "oxygens_on_one_Si": 22, "O_O_bonds": 0}, "structure_from_the_learned_potentials": {"cell_angstrom": [10.5, 10.5, 29.0], "elements": "O Si O O O O O O O O O O O Si Si Si O O Si Si O O O O Si Si O Si Si O Si O Si O O O O Si O Si Si O O O Si O O O O O Si O O O O O O O Si O Si O Si O O Si Si Si Si O O O Hf O O Hf Hf O O O O O O O O O O O O Hf O O O Hf O Hf O O O O O O Hf O Hf O O Hf Hf Hf O O Hf O O O Hf Hf O O O O Hf O Hf Hf O Hf O Hf O Hf O O Hf Hf O O O Hf O O O Hf O O O O O Lu O O O O O O Lu Al O Lu Al Lu Lu Lu", "tags": "01100111000100001100110111110001100100111000001010010110000111100011001111121122222111212221111211212221112211212222112211212122112221122211121211111111111111111111", "positions_angstrom": [[9.02, 7.674, 6.092], [3.993, 8.691, 12.14], [5.717, 6.248, 10.42], [6.569, 7.898, 8.702], [5.704, 0.952, 7.744], [9.516, 7.904, 14.196], [3.629, 8.105, 16.247], [4.195, 2.207, 11.984], [7.184, 9.766, 6.155], [5.627, 4.313, 5.526], [6.888, 3.154, 7.411], [5.096, 6.323, 15.164], [9.786, 10.264, 6.052], [10.114, 6.482, 6.43], [3.222, 9.884, 6.373], [6.782, 3.162, 5.783], [1.756, 9.411, 9.703], [2.377, 6.06, 14.851], [4.653, 4.762, 6.792], [9.652, 3.538, 6.067], [10.4, 7.002, 16.448], [3.277, 7.738, 10.97], [3.261, 10.345, 7.925], [5.668, 2.525, 9.79], [9.042, 7.092, 15.526], [2.016, 7.82, 9.84], [2.674, 1.387, 10.079], [3.685, 7.057, 15.007], [9.175, 4.836, 8.689], [6.327, 1.685, 5.292], [5.993, 0.391, 6.22], [7.404, 10.065, 10.186], [9.375, 9.524, 13.943], [0.166, 2.249, 5.926], [3.303, 5.57, 6.368], [6.267, 3.865, 11.85], [5.41, 5.811, 7.758], [2.508, 6.942, 6.785], [6.672, 1.353, 12.025], [0.071, 1.238, 12.73], [7.776, 8.739, 9.431], [2.224, 7.022, 8.377], [3.272, 8.268, 6.292], [9.987, 6.098, 8.023], [8.67, 9.215, 6.583], [1.891, 0.118, 5.751], [8.17, 7.638, 10.716], [4.352, 3.371, 7.629], [9.594, 1.048, 11.479], [10.084, 5.055, 5.62], [0.534, 0.724, 6.455], [9.752, 4.577, 10.155], [1.067, 7.062, 6.073], [5.857, 9.19, 17.976], [9.92, 2.248, 13.826], [8.748, 9.251, 8.204], [8.274, 3.358, 5.211], [9.363, 3.619, 7.65], [5.638, 2.512, 8.217], [4.178, 5.166, 12.77], [5.722, 2.432, 11.406], [3.808, 6.455, 19.925], [2.97, 1.216, 11.69], [4.597, 10.316, 5.652], [0.81, 0.624, 8.084], [6.348, 6.304, 8.958], [5.732, 4.861, 12.985], [5.924, 2.616, 15.412], [2.168, 0.381, 8.974], [7.698, 5.417, 8.953], [0.458, 5.326, 13.063], [0.975, 6.986, 10.791], [0.406, 7.759, 18.258], [9.027, 8.735, 18.238], [7.258, 8.967, 20.122], [2.019, 0.884, 23.356], [1.846, 10.37, 19.642], [0.105, 6.245, 19.561], [3.768, 7.283, 23.788], [3.768, 10.09, 23.729], [7.267, 10.092, 23.736], [7.27, 2.033, 23.787], [3.769, 4.84, 23.734], [7.359, 1.035, 20.03], [7.176, 3.773, 20.15], [3.777, 3.825, 20.047], [9.009, 4.887, 21.78], [5.226, 1.454, 18.658], [9.018, 7.608, 21.973], [9.018, 0.886, 23.359], [5.517, 10.135, 21.775], [2.39, 1.518, 18.584], [7.246, 6.333, 20.108], [5.697, 10.316, 19.688], [0.267, 9.034, 20.118], [2.019, 6.135, 23.361], [7.639, 7.699, 16.181], [5.518, 6.639, 18.038], [9.008, 10.136, 21.774], [0.238, 10.222, 13.432], [7.267, 4.843, 23.742], [5.518, 4.887, 21.779], [5.52, 0.885, 23.36], [5.598, 4.041, 18.129], [5.484, 5.281, 19.739], [3.802, 9.356, 19.894], [3.769, 2.031, 23.786], [0.27, 3.471, 22.261], [0.557, 2.716, 18.322], [2.09, 5.264, 19.664], [2.016, 4.882, 21.778], [8.025, 0.772, 17.628], [3.771, 8.72, 22.258], [2.02, 2.356, 21.969], [5.519, 7.608, 21.975], [2.016, 10.131, 21.773], [3.771, 7.872, 18.203], [8.921, 4.983, 19.635], [0.267, 10.09, 23.726], [0.27, 7.283, 23.786], [0.157, 3.045, 16.382], [0.052, 0.946, 19.269], [0.269, 8.72, 22.256], [4.488, 2.592, 16.159], [7.269, 3.476, 22.263], [8.93, 10.292, 19.578], [7.27, 7.284, 23.789], [3.77, 3.472, 22.26], [0.432, 3.797, 20.085], [7.136, 2.494, 18.513], [0.271, 2.031, 23.785], [9.018, 6.137, 23.364], [5.521, 2.358, 21.974], [8.216, 5.822, 17.912], [7.303, 7.572, 18.492], [5.52, 6.136, 23.364], [9.019, 2.36, 21.972], [0.268, 4.841, 23.732], [9.024, 10.216, 15.402], [3.866, 2.866, 18.051], [2.14, 4.042, 18.015], [2.019, 7.605, 21.971], [6.516, 1.156, 15.08], [7.268, 8.725, 22.26], [1.621, 1.682, 12.431], [8.788, 5.528, 15.174], [2.151, 6.659, 18.128], [3.442, 7.902, 13.522], [8.128, 9.716, 12.982], [2.387, 6.123, 12.543], [7.193, 3.144, 16.416], [1.91, 9.155, 18.106], [9.042, 3.26, 18.498], [6.014, 3.923, 14.408], [5.562, 8.578, 12.061], [3.391, 10.186, 12.071], [7.06, 9.932, 16.207], [7.98, 0.33, 11.616], [6.82, 6.098, 12.929], [9.698, 6.079, 11.492], [6.561, 7.234, 11.598], [6.7, 5.427, 16.143], [0.489, 4.953, 15.122], [8.967, 1.91, 15.6]]}, "structure_after_r2SCAN": {"cell_angstrom": [10.5, 10.5, 29.0], "elements": "O Si O O O O O O O O O O O Si Si Si O O Si Si O O O O Si Si O Si Si O Si O Si O O O O Si O Si Si O O O Si O O O O O Si O O O O O O O Si O Si O Si O O Si Si Si Si O O O Hf O O Hf Hf O O O O O O O O O O O O Hf O O O Hf O Hf O O O O O O Hf O Hf O O Hf Hf Hf O O Hf O O O Hf Hf O O O O Hf O Hf Hf O Hf O Hf O Hf O O Hf Hf O O O Hf O O O Hf O O O O O Lu O O O O O O Lu Al O Lu Al Lu Lu Lu", "tags": "01100111000100001100110111110001100100111000001010010110000111100011001111121122222111212221111211212221112211212222112211212122112221122211121211111111111111111111", "positions_angstrom": [[9.02, 7.674, 6.092], [4.0, 8.901, 12.042], [5.728, 6.303, 10.433], [6.569, 7.898, 8.702], [5.704, 0.952, 7.744], [9.612, 8.29, 14.202], [3.636, 8.589, 16.15], [4.168, 2.411, 11.934], [7.184, 9.766, 6.155], [5.627, 4.313, 5.526], [6.888, 3.154, 7.411], [5.068, 6.729, 15.166], [9.786, 10.264, 6.052], [10.114, 6.482, 6.43], [3.222, 9.884, 6.373], [6.782, 3.162, 5.783], [1.723, 9.452, 9.719], [2.385, 6.45, 14.869], [4.653, 4.762, 6.792], [9.652, 3.538, 6.067], [10.406, 7.467, 16.463], [3.29, 7.868, 10.934], [3.261, 10.345, 7.925], [5.69, 2.616, 9.786], [9.068, 7.528, 15.516], [2.022, 7.868, 9.798], [2.694, 1.483, 9.979], [3.673, 7.467, 14.969], [9.175, 4.836, 8.689], [6.327, 1.685, 5.292], [5.993, 0.391, 6.22], [7.383, 10.141, 10.148], [9.414, 9.881, 13.889], [0.166, 2.249, 5.926], [3.303, 5.57, 6.368], [6.288, 3.999, 11.862], [5.41, 5.811, 7.758], [2.508, 6.942, 6.785], [6.624, 1.469, 12.008], [0.055, 1.52, 12.577], [7.752, 8.801, 9.405], [2.224, 7.022, 8.377], [3.272, 8.268, 6.292], [9.987, 6.098, 8.023], [8.67, 9.215, 6.583], [1.891, 0.118, 5.751], [8.172, 7.744, 10.701], [4.352, 3.371, 7.629], [9.528, 1.284, 11.379], [10.084, 5.055, 5.62], [0.534, 0.724, 6.455], [9.77, 4.604, 10.161], [1.067, 7.062, 6.073], [5.879, 9.803, 17.886], [9.944, 2.548, 13.684], [8.748, 9.251, 8.204], [8.274, 3.358, 5.211], [9.363, 3.619, 7.65], [5.638, 2.512, 8.217], [4.192, 5.4, 12.746], [5.71, 2.58, 11.393], [3.85, 7.096, 19.835], [2.965, 1.412, 11.587], [4.597, 10.316, 5.652], [0.81, 0.624, 8.084], [6.348, 6.304, 8.958], [5.747, 5.094, 12.893], [5.948, 3.042, 15.371], [2.168, 0.381, 8.974], [7.698, 5.417, 8.953], [0.464, 5.593, 13.086], [0.994, 7.041, 10.76], [0.46, 8.38, 18.173], [9.067, 9.313, 18.13], [7.311, 9.613, 20.022], [2.075, 1.592, 23.259], [1.905, 10.987, 19.532], [0.14, 6.885, 19.479], [3.824, 7.991, 23.691], [3.824, 10.798, 23.631], [7.323, 10.8, 23.639], [7.326, 2.741, 23.69], [3.824, 5.549, 23.636], [7.421, 1.667, 19.942], [7.2, 4.423, 20.054], [3.836, 4.482, 19.948], [9.064, 5.595, 21.683], [5.268, 2.121, 18.647], [9.073, 8.317, 21.875], [9.073, 1.595, 23.261], [5.573, 10.843, 21.678], [2.449, 2.153, 18.54], [7.296, 6.982, 20.042], [5.744, 10.949, 19.584], [0.318, 9.674, 20.018], [2.074, 6.843, 23.264], [7.663, 8.185, 16.106], [5.556, 7.26, 17.978], [9.063, 10.844, 21.677], [0.263, 10.533, 13.315], [7.322, 5.551, 23.645], [5.573, 5.595, 21.682], [5.575, 1.594, 23.263], [5.646, 4.67, 17.99], [5.531, 5.914, 19.625], [3.856, 10.004, 19.829], [3.824, 2.739, 23.689], [0.325, 4.18, 22.163], [0.602, 3.312, 18.251], [2.129, 5.898, 19.553], [2.072, 5.591, 21.681], [8.1, 1.312, 17.568], [3.826, 9.429, 22.16], [2.075, 3.064, 21.872], [5.574, 8.316, 21.878], [2.072, 10.84, 21.676], [3.82, 8.488, 18.104], [8.972, 5.613, 19.544], [0.322, 10.799, 23.629], [0.325, 7.991, 23.689], [0.166, 3.498, 16.312], [0.11, 1.561, 19.176], [0.325, 9.428, 22.159], [4.513, 3.039, 16.118], [7.324, 4.184, 22.166], [8.97, 10.916, 19.426], [7.326, 7.993, 23.692], [3.825, 4.18, 22.163], [0.495, 4.444, 20.002], [7.2, 3.096, 18.441], [0.326, 2.74, 23.688], [9.073, 6.845, 23.266], [5.577, 3.067, 21.877], [8.211, 6.38, 17.854], [7.34, 8.167, 18.412], [5.575, 6.844, 23.267], [9.074, 3.068, 21.875], [0.323, 5.549, 23.634], [9.093, 10.662, 15.326], [3.907, 3.484, 17.959], [2.166, 4.657, 17.901], [2.074, 8.314, 21.874], [6.549, 1.6, 15.014], [7.324, 9.434, 22.163], [1.606, 1.93, 12.27], [8.802, 5.965, 15.186], [2.19, 7.28, 18.053], [3.444, 8.191, 13.456], [8.125, 9.984, 12.98], [2.402, 6.359, 12.517], [7.219, 3.587, 16.359], [1.973, 9.781, 18.0], [9.096, 3.871, 18.452], [6.032, 4.325, 14.383], [5.565, 8.751, 11.972], [3.391, 10.386, 11.974], [7.118, 10.403, 16.099], [7.948, 0.496, 11.533], [6.841, 6.31, 12.884], [9.679, 6.166, 11.436], [6.553, 7.396, 11.53], [6.697, 5.883, 16.086], [0.513, 5.412, 15.134], [9.015, 2.355, 15.464]]}, "run_times": ["melt and quench of 2 cells with the learned potential PET-MAD, 64 runs (164 atoms): 2,341 to 5,345 s each on 4 vCPUs (AMD EPYC, Intel Xeon).", "r²SCAN relaxation, 128 runs (164 atoms): 129 to 1,800 s each on 16 vCPUs (AMD EPYC, Intel Xeon).", "HSE06 single point, 4 runs (164 atoms): 453 to 1,175 s each on 16 vCPUs (AMD EPYC, Intel Xeon)."]}